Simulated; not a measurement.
{"formula": "Ni3V2O8", "space_group": "Cmce", "property": "magnetic ground state among collinear orders", "method": {"name": "r²SCAN+U (U = 2.4 eV on Ni and 1 eV on V)", "program": "dft", "known_error": "On oxides and halides with a U in our tests, it told rightly whether a magnet has a net moment or is an antiferromagnet in 158 of 184, missed measured ordered moments by 0.3 μB on average, and gave an order to 10 of 11 that really have none."}, "notes": ["The moments are spins alone, and a site's is that within a sphere whose radius is about 0.4 of its atom's shortest bond.", "A label such as Ni1 counts that element's sites, in the structure's order.", "In our tests on oxides of divalent Mn or Ni, the gap in r²SCAN with a U was mostly too narrow, by up to 1.8 eV."], "caution": "Some of these results are doubtful; see the notes after them.", "structure": {"cell": {"a": 5.92, "b": 11.402, "c": 8.237}, "sites": [["Ni", "4a", 0, 0, 0], ["Ni", "8e", 0.25, 0.1304, 0.25], ["V", "8f", 0, 0.124, 0.6188], ["O", "8f", 0, -0.0004, 0.2459], ["O", "8f", 0, 0.2489, 0.2298], ["O", "16g", 0.2338, 0.1187, 0.4992]], "relaxed_in": "r²SCAN+U (U = 2.4 eV on Ni and 1 eV on V)", "starting_structure": "a measured one from the Crystallography Open Database"}, "values": {"magnetic_order": "ferrimagnetic", "kind_of_order_is_decided_in_this_method": false, "net_moment_μB_per_formula_unit": 2.0, "magnetisation_T": 0.17, "site_moments_μB": {"Ni1": 1.68, "Ni2": [1.68, -1.68], "V": 0.04, "O1": 0.03, "O3": [0.04, 0.0]}, "list_of_orders": [{"order": "the ground state's order (spins opposed in half of the Ni1–Ni2 pairs at 2.94 Å, none of the Ni1–Ni1 pairs at 5.07 Å and all of the Ni2–Ni2 pairs at 5.08 Å)", "energy_meV_per_magnetic_atom": -0.3}, {"order": "spins opposed in half of the Ni1–Ni2 pairs at 2.94 Å, all of the Ni1–Ni1 pairs at 5.07 Å and all of the Ni2–Ni2 pairs at 5.08 Å", "energy_meV_per_magnetic_atom": -0.3}, {"order": "parallel spins", "energy_meV_per_magnetic_atom": 0}, {"order": "spins opposed in all of the Ni1–Ni2 pairs at 2.94 Å, none of the Ni1–Ni1 pairs at 5.07 Å and none of the Ni2–Ni2 pairs at 5.08 Å", "energy_meV_per_magnetic_atom": 0.8}]}, "measured": ["The measured magnetic order is antiferromagnetic, commensurate, with a weak ferromagnetic moment, at 1.6 K, by neutron diffraction, on a powder and a single crystal (Kenzelmann et al., arXiv:cond-mat/0510386, 2005).", "A real order can be non-collinear, or repeat over a longer distance than any of the few arrangements that are calculated."], "ground_state": {"method": "r²SCAN+U", "program": "dft", "energy_above_hull_meV_per_atom": 0}, "notes_on_the_results": {"notes": ["By their coarse meshes of k-points, the list's energies can be several meV off.", "The magnetic order is undecided, since the lowest states are too close to rank with confidence. One of them has opposed spins and no net moment, and the values are for another. Spins are opposed in half of the Ni1–Ni2 pairs at 2.94 Å and in all of the Ni2–Ni2 pairs at 2.96 Å.", "This is the lowest state found from 20 collinear starts. The list's distances and energies, per Ni, are from rougher runs with fewer k-points, on the structure relaxed from parallel spins. With the full k-points, and relaxed only where that promised a gain, this state lies 0.3 meV per Ni below parallel spins. The gap depends on the order: in r²SCAN+U and on the same k-points, another state, with opposed spins and no net moment, has a gap that is 0.07 eV wider. In the rougher runs, an opposed order at +0.1 meV per Ni has a gap in r²SCAN+U that is 0.44 eV wider than parallel spins'. The list leaves out further states, from +0.1 up."]}}